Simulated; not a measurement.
{"formula": "BiN2F5", "space_group": "Immm", "property": "spin–orbit splittings at the band edges", "method": {"name": "r²SCAN with spin–orbit coupling", "program": "dft", "known_error": "In our tests on 11 semiconductors with no atom heavier than tellurium, r²SCAN's split-off energies were typically 5% under the measured ones (in Carrier and Wei, arXiv:cond-mat/0403409), while its gaps are usually too narrow, and its spin splittings have had only one test against measurement (Sakano et al., arXiv:1205.3005)."}, "notes": ["The bands, and so the gap, were made self-consistent with spin–orbit coupling, with no atom moved.", "The crystal has an inversion, which with time reversal keeps every level twofold, so no band's spins are split.", "Coordinates of k are in the reciprocal axes of the conventional cell."], "caution": "The crystal's structure or ground state is in some doubt; see the notes after the results.", "values": {"r²SCAN_gap_without_the_coupling_eV": 3.11, "r²SCAN_gap_with_the_coupling_eV": 3.15, "valence_top_at": "near k = (0.27, 0.48, 0.5)", "conduction_bottom_at": "Γ", "valence_spin_splitting_meV": 0, "valence_spin_splitting_coefficient_α_eV_Å": 0, "conduction_spin_splitting_meV": 0, "conduction_spin_splitting_coefficient_α_eV_Å": 0}, "structure": {"cell": {"a": 4.274, "b": 7.269, "c": 8.795}, "sites": [["Bi", "2a", 0, 0, 0], ["N", "4h", 0, 0.0752, 0.5], ["F", "2b", 0, 0.5, 0.5], ["F", "8l", 0, 0.1897, 0.1587]], "relaxed_in": "r²SCAN+rVV10", "starting_structure": "a calculated one from the Alexandria database"}, "ground_state": {"method": "r²SCAN+rVV10", "program": "dft", "energy_above_hull_meV_per_atom": 62, "magnetic_order": "none"}, "notes_on_the_results": {"notes": ["Without the coupling, neither edge is a threefold level that lies clear of the other bands, so no split-off energy is given.", "The remaining notes are on the crystal's structure and ground state.", "The crystal's relaxation began in space group P-1 with 8 atoms in the primitive cell, and ended within 0.03 Å of the higher symmetry of space group Immm.", "Spin–orbit coupling narrows the gap in r²SCAN+rVV10 little, if at all. In our tests on such compounds of Pb, Bi or Po, that gap was typically 20 to 30% narrower than HSE06's, which may itself be too wide."]}, "run_times": {"this_property": ["r²SCAN single point, 2 runs (8 atoms): 7 s (72 k-points) and 9 s (288 k-points) on 4 vCPUs (AMD EPYC).", "r²SCAN single point with band energies, 2 runs (8 atoms, 72 k-points): 6 s (bands at 33 k-points) and 12 s (bands at 107 k-points) on 4 vCPUs (AMD EPYC).", "r²SCAN+SOC single point with band energies (8 atoms, 72 k-points, with a search for the band edges over many further k-points): 6 s on 16 vCPUs (AMD EPYC).", "Together these used 3.9 vCPU-minutes."]}}